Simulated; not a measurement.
{"formula": "La3Au3Bi4", "space_group": "I-43d", "property": "surface energy and band edges", "of": {"face": "(2 1 1)", "terminations": ["Bi, with La at 0.21 Å beneath it as cut", "La, with Bi at 0.53 Å beneath it as cut"]}, "method": {"name": "r²SCAN+rVV10 on a slab", "program": "dft"}, "notes": ["The cut breaks 15.3 La–Bi (3.53 to 3.62 Å), 6.1 La–Au (3.16 Å) and 4.6 Au–Bi (2.91 Å) bonds per nm², for the two new faces together.", "The slab's two sides differ, so its energy and stress are their means, and any pair of numbers is in the order of the terminations.", "The slab is bare and stoichiometric. A learned potential (PET-OMat) chose its cut.", "The values leave out spin–orbit coupling.", "The remaining notes are on the crystal's structure and ground state.", "The ground state's band edges weren't searched for again with spin–orbit coupling, so its gap with that may be too wide. The ground state's two gaps alone don't show whether spin–orbit coupling has inverted the bands.", "Without spin–orbit coupling, the gap in r²SCAN+rVV10 of a compound of Pb, Bi or Po can be far wider than the real one, as it is in PbTe and Bi₂Te₃.", "With spin–orbit coupling a gap in r²SCAN+rVV10 is usually too narrow, unless the bands are inverted, so it needn't be nearer the real one than the gap without."], "caution": "Some of these results are doubtful; see the notes after them.", "values": {"mean_surface_energy_J_per_m2": null, "ionisation_energy_eV": null, "electron_affinity_eV": null}, "structure": {"cell": {"a": 10.334}, "sites": [["La", "12a", 0.375, 0, 0.25], ["Au", "12b", 0.875, 0, 0.25], ["Bi", "16c", 0.0874, 0.0874, 0.0874]], "relaxed_in": "r²SCAN+rVV10", "starting_structure": "a calculated one from the Materials Project", "slab": {"atoms": 100, "thickness_A": 21.1, "surface_cell": {"a": 8.95, "b": 14.61, "gamma": 90.0}}}, "ground_state": {"method": "r²SCAN+rVV10", "program": "dft", "energy_above_hull_meV_per_atom": 0, "magnetic_order": "none"}, "notes_on_the_results": {"notes": ["As cut, the slab has an electric field inside, from a polar cut or from charge that passes between its sides, and it wasn't relaxed. Another termination of this face needn't have one. Such a field tilts a slab's levels, and makes its energy depend on its thickness. So its figures are unreliable, and none is given as a value."], "on_the_method": {"known_error": "None applies, since it gives no value."}}, "run_times": {"this_property": ["The learned potential PET-OMat, first guess at the structure, which DFT may not use (20 atoms): 7 s on 4 vCPUs (AMD EPYC).", "The learned potential PET-OMat, screening and relaxations of candidate slabs, 3 runs (at most 128 atoms): from 74 s (1 face) to 2.3 min (7 faces) on 16 vCPUs, summing to 5.5 min.", "r²SCAN+rVV10 single point, 26 runs: from 17 s (40 atoms, 9 k-points, cell with vacuum) to 11 min (100 atoms, 28 k-points, cell with vacuum) on 16 vCPUs, summing to 95 min.", "r²SCAN+rVV10 single point, 3 runs (20 atoms): from 33 s (64 k-points) to 49 s (80 k-points) on 4 vCPUs (AMD EPYC), summing to 2.0 min.", "r²SCAN+rVV10 relaxation in a fixed cell, 15 runs (cell with vacuum): from 52 s (40 atoms, 9 k-points, 7 steps) to 10 min (100 atoms, 15 k-points, 5 steps) on 16 vCPUs, summing to 51 min.", "HSE06 single point with band energies (20 atoms, 3×3×3 k-mesh, bands at 3 k-points): 1.8 min on 16 vCPUs (AMD EPYC).", "r²SCAN+rVV10 single point with band energies, 2 runs (20 atoms, bands at 1 k-point): 11 s (3×3×3 k-mesh) and 32 s (32 k-points) on 4 vCPUs.", "r²SCAN+rVV10 single point with band energies (60 atoms, 49 k-points, bands at 20 k-points, cell with vacuum): 9.7 min on 16 vCPUs (Intel Xeon).", "HSE06 single point, 5 runs (cell with vacuum): from 1.8 min (40 atoms, 4 k-points) to 9.9 min (40 atoms, 9 k-points) on 16 vCPUs, summing to 24 min.", "Together these used 50 vCPU-hours.", "These runs were for 6 cuts of its faces together."]}}